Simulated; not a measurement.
{"formula": "Cu2HgSiSe4", "space_group": "Pmn2_1", "property": "Seebeck coefficient against doping and temperature", "of": {"carriers": "electrons"}, "method": {"name": "Boltzmann equation at a constant relaxation time, on HSE06's bands with spin–orbit coupling, as our own script fitted them to its levels and r²SCAN's", "program": "The DFT code and BoltzTraP2 26.3.1", "known_error": "In our tests on 16 doped crystals with gaps under 1 eV in r²SCAN, it missed 66 measured coefficients by 20 μV/K in the median, and nine in ten by under 70. Our checks add no k-points between the lines that a note describes, so a value can occasionally be off by several times what they show, above all where many bands cross near an edge, as in a supercell."}, "notes": ["Each mass is that of one parabolic band with as many electrons and the same conductivity or Seebeck coefficient.", "The values without an axis are for grains of all orientations side by side.", "While one sign of carrier conducts, the coefficient depends on how the relaxation time changes with energy, and not on its length. The second set of values has scattering in proportion to the density of states, which in doped crystals missed measurements by more, nearly always falling short, and sometimes had the wrong sign.", "Doping only moves the Fermi level in the static crystal's bands, which is crude at 10²¹ per cm³. Phonon drag and polarons are left out, and whether the crystal can be so doped or so heated isn't calculated.", "The remaining notes are on the crystal's structure and ground state.", "The ground state's two gaps alone don't show whether spin–orbit coupling has inverted the bands.", "r²SCAN puts Cu's and Ag's filled d levels too high, so such a compound's gap is typically 0.6 to 1.1 eV too narrow, and can close."], "caution": "Some of these results are doubtful; see the notes after them.", "structure": {"cell": {"a": 8.035, "b": 6.81, "c": 6.589}, "sites": [["Cu", "4b", 0.2517, 0.1738, 0], ["Hg", "2a", 0, 0.6493, 0.002], ["Si", "2a", 0, 0.3214, 0.4939], ["Se", "2a", 0, 0.2886, 0.8426], ["Se", "2a", 0, 0.6492, 0.4066], ["Se", "4b", 0.2268, 0.1574, 0.3642]], "relaxed_in": "r²SCAN", "starting_structure": "a calculated one from the Materials Project"}, "values": {"net_doping_per_cm3": [1e+18, 1e+19, 1e+20, 1e+21], "seebeck_coefficient_microvolt_per_K": {"300 K": [-229, -81, -24, null], "600 K": [-322, -146, -50, null], "900 K": [-381, -198, -83, null]}, "seebeck_coefficient_with_scattering_by_density_of_states_microvolt_per_K": {"300 K": [-178, -44, -2, null], "600 K": [-262, -91, -3, null], "900 K": [-314, -131, -8, null]}, "seebeck_coefficient_by_axis_microvolt_per_K": {"a": {"300 K": [-231, -84, -27, null], "600 K": [-326, -151, -59, null], "900 K": [-389, -206, -101, null]}, "b": {"300 K": [-228, -79, -20, null], "600 K": [-318, -142, -41, null], "900 K": [-374, -190, -66, null]}, "c": {"300 K": [-228, -81, -23, null], "600 K": [-320, -145, -45, null], "900 K": [-378, -194, -70, null]}}, "conductivity_over_relaxation_time_1e18_per_ohm_m_s": {"300 K": [0.21, 1.9, 12, null], "600 K": [0.19, 1.7, 11, null], "900 K": [0.17, 1.6, 11, null]}, "conductivity_over_relaxation_time_by_axis_1e18_per_ohm_m_s": {"a": {"300 K": [0.23, 2.1, 15, null], "600 K": [0.21, 2.0, 15, null], "900 K": [0.19, 1.8, 14, null]}, "b": {"300 K": [0.18, 1.6, 8.6, null], "600 K": [0.16, 1.4, 8.3, null], "900 K": [0.14, 1.3, 7.8, null]}, "c": {"300 K": [0.22, 1.9, 12, null], "600 K": [0.2, 1.8, 11, null], "900 K": [0.18, 1.6, 11, null]}}, "undoped_seebeck_coefficient_microvolt_per_K": {"600 K": -642, "900 K": -431}, "undoped_seebeck_coefficient_with_scattering_by_density_of_states_microvolt_per_K": {"600 K": -848, "900 K": -560}, "undoped_seebeck_coefficient_by_axis_microvolt_per_K": {"a": {"600 K": -592, "900 K": -406}, "b": {"600 K": -639, "900 K": -433}, "c": {"600 K": -703, "900 K": -460}}, "undoped_conductivity_over_relaxation_time_1e18_per_ohm_m_s": {"600 K": 0.0002, "900 K": 0.01}, "undoped_conductivity_over_relaxation_time_by_axis_1e18_per_ohm_m_s": {"a": {"600 K": 0.00023, "900 K": 0.012}, "b": {"600 K": 0.00017, "900 K": 0.0083}, "c": {"600 K": 0.0002, "900 K": 0.01}}, "undoped_carriers_of_each_sign_per_cm3": {"600 K": 910000000000000.0, "900 K": 5.2e+16}, "fermi_level_above_the_conduction_band_bottom_eV": {"300 K": [0.01, 0.12, 0.44, null], "600 K": [-0.06, 0.1, 0.43, null], "900 K": [-0.15, 0.06, 0.41, null]}, "conductivity_mass_in_electron_masses": {"300 K": [0.13, 0.15, 0.24, null], "600 K": [0.15, 0.16, 0.25, null], "900 K": [0.17, 0.18, 0.26, null]}, "seebeck_mass_in_electron_masses": {"300 K": [0.12, 0.13, 0.17, null], "600 K": [0.13, 0.14, 0.18, null], "900 K": [0.14, 0.15, 0.21, null]}, "highest_power_factor_over_relaxation_time_1e10_W_per_m_K2_s": {"300 K": 1.4, "600 K": 3.7, "900 K": 8.8}, "doping_at_that_power_factor_per_cm3": {"300 K": 4e+18, "600 K": 1e+19, "900 K": 2e+20}, "seebeck_coefficient_at_that_power_factor_microvolt_per_K": {"300 K": -130, "600 K": -137, "900 K": -78}, "with_a_coefficient_of_at_least_100_microvolt_per_K": {"highest_power_factor_over_relaxation_time_1e10_W_per_m_K2_s": {"900 K": null}, "doping_at_that_power_factor_per_cm3": {"900 K": null}, "seebeck_coefficient_at_that_power_factor_microvolt_per_K": {"900 K": null}}, "gap_of_these_bands_eV": 1.0}, "ground_state": {"method": "r²SCAN", "program": "dft", "energy_above_hull_meV_per_atom": 0, "magnetic_order": "none"}, "notes_on_the_results": {"notes": ["The bands are r²SCAN's, corrected by a fit to HSE06's own levels at 50 k-points. Near the edges the fit misses a point that is left out of it by about 9 meV, on average.", "The bands have a gap of 1.00 eV, against a gap of 0.28 eV in r²SCAN with spin–orbit coupling.", "Within 0.3 eV of their bottom, the conduction bands have minima at Γ (one valley).", "The sums count the calculated bands' states within 1.2 eV of the band edges, with BoltzTraP2's limit on the Fermi function's argument (fd._FD_XMAX) set to 60. For the second set, our script finds the mean squared velocity at each energy in bins of 0.005 meV, on up to eight randomly shifted k-meshes.", "BoltzTraP2 interpolated the bands from 405 k-points that symmetry leaves distinct, and misses further points near the edges by about 2 meV. The crystal's lattice planes lie up to 8.0 Å apart, so each k-point near a band edge was put on a line of 12 across the zone, at right angles to those planes. As a check, the sums were repeated with lines of half as many, and with a Fourier series that is smoother from one line to the next, each time with other random shifts. That changes the given tables of Seebeck coefficients and conductivities by 5% or less, with a coefficient's size taken as at least 86 μV/K and at most 500. Any that it changes by over 5%, or doesn't give, is null, as is an axis's coefficient wherever its conductivity is. So is any mass or power factor that rests on one, or itself changes by over 10%, or whose best doping isn't settled.", "The undoped values hang on the gap, and the coefficient above all on the assumption that electrons and holes have the same relaxation time. At 600 and 900 K they hold only for a perfect crystal, since a real one's defects can outnumber so few carriers. At 300 K so few carriers cross the gap that they aren't given.", "A null Seebeck coefficient at one doping is where the Fermi level would lie over 0.5 eV beyond the gap, which wasn't calculated.", "The highest power factor is sought among the dopings of 10¹⁷ to 10²¹ per cm³ that give the coefficient the carriers' own sign, and leave the Fermi level within 0.5 eV of the gap. At 900 K it is still rising at one of those limits. At 900 K its coefficient is under 100 μV/K in size, so the carriers' own conduction of heat would leave a poor thermoelectric."]}, "run_times": {"this_property": ["r²SCAN+SOC single point with band energies, 11 runs (16 atoms, 54 k-points): from 44 s (bands at 30 k-points) to 4.9 min (bands at 62 k-points) on 16 vCPUs, summing to 21 min.", "Gaussian-process model of a hybrid's correction to the bands, 4 runs: 1 to 2 s each on 4 vCPUs (AMD EPYC), summing to 7 s.", "HSE06+SOC single point with band energies, 7 runs (16 atoms, 18 k-points, bands at 6 k-points, light settings): 3.6 to 4.2 min each on 32 vCPUs (AMD EPYC), summing to 27 min.", "BoltzTraP2, band interpolation and Boltzmann transport, 3 runs (16 atoms, 18 bands): from 36 s to 61 s (both of those: 405 irreducible k-points) on 4 vCPUs (Intel Xeon), summing to 2.5 min.", "BoltzTraP2, band interpolation and search for valleys (16 atoms, 18 bands, 101 irreducible k-points): 15 s on 4 vCPUs (Intel Xeon).", "Together these used 20 vCPU-hours."]}}